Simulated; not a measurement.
{"formula": "MgZrAu6", "space_group": "C2/m", "property": "orbital make-up of the electronic states", "method": {"name": "r²SCAN, with Löwdin's projections of the states", "program": "our DFT code", "known_error": "In our tests on 61 crystals, our DFT code and VASP agreed within 0.05 eV on a centre and 1 point on a share nine times in ten, but another choice of orbitals often changes a share by 10 to 60% of itself, and typically moves a centre by 0.1 eV, or by 0.3 for an early metal's d and 0.7 for a metal's p."}, "notes": ["Our DFT code projects the states on free atoms' orbitals, made orthogonal by Löwdin's method, and our own script averages over energy, so counts and shares are approximate.", "A shell's centre is the mean energy of the middle 80% of its filled states, over all its element's atoms, and its marks are the means around their 10% and 90% points. Its count includes its share of the bonds, so a formally empty shell has one too.", "Energies are from the Fermi level, and states are counted down to −12 eV, or −17 for Zr 4d. A shell may have gaps between its marks, so its centre is a mean and needn't be a level. Weight in a distant band can pull a mark far out, and the centre too.", "Densities of states are of both spins, and are converged to about 5%, except beside narrow peaks and in dips. Those at the Fermi level are averaged over about 0.1 eV, so beside a steep edge they take in its tail.", "These states are calculated without spin–orbit coupling, which would split Au 5d."], "caution": "Some of these results are doubtful; see the notes after them.", "structure": {"cell": {"a": 9.161, "b": 4.191, "c": 8.342, "beta": 117.13}, "sites": [["Mg", "2a", 0, 0, 0], ["Zr", "2c", 0, 0, 0.5], ["Au", "4i", 0.2499, 0, 0.3745], ["Au", "4i", 0.2504, 0, 0.8762], ["Au", "4i", 0.4988, 0, 0.2485]], "relaxed_in": "r²SCAN", "starting_structure": "a calculated one from the Alexandria database"}, "values": {"filled_shells": {"Zr 4d": {"electrons_per_atom": 3.2, "centre_eV": -3.08, "lower_mark_eV": -6.8, "upper_mark_eV": -0.3}, "Au 5d": {"electrons_per_atom": 9.7, "centre_eV": -4.88, "lower_mark_eV": -6.6, "upper_mark_eV": -3.1}}, "states_at_the_fermi_level_per_eV_per_atom": 0.32, "mean_states_per_eV_per_atom_in_ranges_from_the_fermi_level": {"−1.5 to 0 eV": 0.35, "−0.3 to 0 eV": 0.33, "0 to 0.3 eV": 0.31, "0 to 1.5 eV": 0.39}, "shares_at_the_fermi_level_percent": {"Zr 4d": 36, "Au 5d": 17, "the rest": 47}, "states_at_the_fermi_level_per_eV_per_atom_of_its_element": {"Zr 4d": 0.94, "Au 5d": 0.073}}, "ground_state": {"method": "r²SCAN", "program": "our DFT code", "energy_above_hull_meV_per_atom": 32, "magnetic_order": "none"}, "notes_on_the_results": {"notes": ["Within 1.5 eV of the Fermi level the density of states, per eV and atom and averaged over about 0.1 eV, is highest (0.79) at the upper end of that range. Within 1.5 eV of the Fermi level it is lowest (0.24) at the lower end of that range.", "The rest of the states lies in shells that aren't named, such as most elements' outer s, or in no orbital, as between the atoms. At the Fermi level it is so large that the named shells are a poor description. Most metals' empty p shells aren't projected on, so their neighbours' counts and shares take in part of that weight."]}, "run_times": {"this_property": ["Our DFT code, r²SCAN single point with density of states (8 atoms, 10×10×10 k-mesh, 18×18×18 k-mesh for the density of states): 83 s on 16 vCPUs (AMD EPYC)."]}}